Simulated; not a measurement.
{"formula": "SnGeO4", "space_group": "Cmmm", "property": "band gap", "method": {"name": "HSE06, without phonons or spin–orbit coupling, but for the values that name the coupling", "program": "dft", "known_error": "In our tests on 31 oxides and halides of Zn, Cd, Ga, In, Ge, Sn or Sb, HSE06's gap was nearly always narrower than the measured one, by 0.55 eV on average."}, "notes": ["The change that spin–orbit coupling makes to the gap is from HSE06 made self-consistent with it."], "structure": {"cell": {"a": 6.428, "b": 6.544, "c": 3.043}, "sites": [["Sn", "2a", 0, 0, 0], ["Ge", "2c", 0.5, 0, 0.5], ["O", "4h", 0.2085, 0, 0.5], ["O", "4i", 0, 0.3166, 0]], "relaxed_in": "r²SCAN", "starting_structure": "a calculated one from the Open Quantum Materials Database"}, "values": {"band_gap_eV": 2.97, "gap_type": "direct", "valence_top_at": "Γ", "conduction_bottom_at": "Γ", "least_direct_gap_eV": 2.97, "band_gap_with_spin_orbit_eV": 2.97, "least_direct_gap_with_spin_orbit_eV": 2.97}, "ground_state": {"method": "r²SCAN", "program": "dft", "energy_above_hull_meV_per_atom": 51, "band_gap_eV": 1.83, "band_gap_with_spin_orbit_eV": 1.84, "magnetic_order": "none"}, "run_times": {"this_property": ["HSE06 single point, 2 runs (6 atoms): 8 s (54 k-points) and 11 s (128 k-points) on 16 vCPUs.", "HSE06+SOC single point (6 atoms, 54 k-points): 47 s on 16 vCPUs (Intel Xeon).", "Together these used 18 vCPU-minutes."]}}